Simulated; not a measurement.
{"formula": "SrTaNbIr2", "space_group": "I-4m2", "property": "optical response and colour of a metal", "method": {"name": "r²SCAN", "program": "dft", "known_error": "In our tests on 21 metals, its reflectance near 633 nm missed the measured one by 4 percentage points in the median, but by 19 to 28 in copper, TiN and AuAl₂, and in an earlier test by 38 in VN."}, "notes": ["The spectrum is that of independent particles, without local fields or spin–orbit coupling. The free electrons' damping isn't calculated, but taken as 0.1 eV. The transitions between bands are smeared by 0.1 eV, and their lifetimes, which would smooth peaks and dips, are left out.", "A reflectance is a flat surface's at normal incidence, and the colour is that of its mirror reflection in daylight. They and ε are means over polarisations. The film is free-standing and has that mean ε, and the sunlight is AM1.5G. The sphere is far smaller than the wavelength, and a value for a range is a mean over photon energy. The dip is the lowest clear local minimum from 390 to 750 nm, and its place is only rough.", "The lowest plasmon is taken as the first energy at which ε₁ rises through zero with an ε₂ under 2, or under 5 if that zero is sharp. The strongest peak of energy loss can lie far higher. Over 8 eV ε₁ often grazes zero, so the plasmon can be many eV wide, and another zero could have counted. Its energy hasn't been tested against measurement."], "structure": {"cell": {"a": 4.482, "c": 10.599}, "sites": [["Sr", "2a", 0, 0, 0], ["Ta", "2c", 0, 0.5, 0.25], ["Nb", "2d", 0, 0.5, 0.75], ["Ir", "4e", 0, 0, 0.3719]], "relaxed_in": "r²SCAN", "starting_structure": "a calculated one from the Alexandria database"}, "values": {"unscreened_plasma_energy_of_free_electrons_eV": 3.74, "least_unscreened_plasma_energy_over_polarisations_eV": 2.91, "polarisation_of_plasmon_and_onset": "across c", "lowest_plasmon_eV": 14.27, "interband_onset_eV": null, "reflectance_percent": {"450 nm": 46, "550 nm": 41, "633 nm": 43, "650 nm": 43}, "permittivity_at_633_nm": {"ε1": 5.1, "ε2": 14}, "dip_in_reflectance": {"wavelength_nm": 550, "reflectance_percent": 41}, "interband_ε2": {"0.5 eV": 30, "0.75 eV": 40, "1 eV": 28, "1.25 eV": 16, "1.5 eV": 14, "2 eV": 14, "3 eV": 12, "5 eV": 14}, "colour_CIELAB": {"L*": 70, "a*": 3, "b*": -4, "C*": 5}, "sunlight_absorbed_by_an_opaque_piece_percent": 51, "daylight_through_a_10_nm_film_percent": 32, "width_of_hyperbolic_range_eV": 0.0, "absorption_of_a_small_sphere_in_water_um2_per_um3": {"400 to 700 nm": 13, "700 to 1350 nm": 7.8}, "mean_interband_ε2_from_800_to_2500_nm": 27}, "ground_state": {"method": "r²SCAN", "program": "dft", "energy_above_hull_meV_per_atom": 0, "magnetic_order": "none"}, "notes_on_the_results": {"notes": ["The free electrons' plasma energy is 3.74 eV (4.1 across c and 2.9 along c). The plasmon is given for light polarised across c, where the crystal conducts best. That polarisation's ε₁ first rises through zero at 1.41 eV, but with an ε₂ of 11 that is too damped to count as a plasmon. The lowest zero that is sharp, or has little loss, is the plasmon at 14.27 eV.", "Up to 8 eV, the mean ε₂ of the transitions between bands has local peaks of 41 at 0.8 eV and 16 at 4.2 eV. For light polarised across c, the ε₂ of the transitions between bands is already over 1 at 0.3 eV, the lowest energy that is looked at, so no onset is given. A clear window, in which it stays under 1 just above the plasmon, is looked for only where the plasmon lies under 5 eV.", "At 633 nm, by axis, ε is 5.8 + 11i across c and 3.7 + 21i along c. Depending on the polarisation, it reflects 39% across c and 51% along c, a contrast of 13 points by the unrounded values.", "Between 0.5 and 5 eV, a small sphere of it in water absorbs with its most prominent peak at 3.20 eV, where its cross-section for each volume is 24 μm² per μm³ and ε is −0.54 + 8.7i for the polarisation that absorbs most. By 5 eV that cross-section has risen further, to 37. The sphere's plasmon needs ε₁ near −3.5 and a small ε₂.", "From 0.39 eV to 1.41 eV, ε₁ is negative for one polarisation and positive for another, and that is the widest of several such stretches. But to count as hyperbolic it has to be larger in size than ε₂ in both, and no such range is 0.05 eV wide. Within that stretch it comes nearest at 0.53 eV, where ε is −19 + 42i across c and 18 + 39i along c."]}, "run_times": {"this_property": ["r²SCAN single point with independent-particle optics (5 atoms, 576 k-points, 92 bands, k·p interpolation between the k-points): 70 s on 4 vCPUs (AMD EPYC)."]}}